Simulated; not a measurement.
{"formula": "CuGa2(SeO3)4", "space_group": "P2_1/c", "property": "magnetic ground state among collinear orders", "method": {"name": "r²SCAN+rVV10", "program": "dft", "known_error": "On insulators without a U in our tests, it told rightly whether a magnet has a net moment or is an antiferromagnet in 124 of 135, missed measured ordered moments by 0.4 μB on average, and gave an order to 9 of 22 that really have none. Its competing phases and elements may have used any of our builds. Put on one zero, their energies agreed within 0.13 meV per atom in nine of ten, but about one magnetic run in fifty ended in another state."}, "notes": ["The moments are spins alone, and a site's is that within a sphere whose radius is about 0.4 of its atom's shortest bond.", "A label such as Cu1 counts that element's sites, in the structure's order.", "Without a U, the gap in r²SCAN+rVV10 of a compound with moments on an open d shell can be several times too narrow."], "caution": "Some of these results are doubtful; see the notes after them.", "values": {"magnetic_order": "antiferromagnetic", "kind_of_order_is_decided_in_this_method": false, "net_moment_μB_per_formula_unit": 0.0, "site_moments_μB": {"Cu1": [0.69, -0.69], "Cu2": [0.68, -0.68], "O1": [0.05, -0.05], "O4": [0.07, -0.07], "O9": [0.07, -0.07], "O12": [0.05, -0.05]}, "list_of_orders": [{"order": "the ground state's order (spins opposed in none of the Cu1–Cu1 pairs at 4.56 Å, all at 7.77 Å, all of the Cu2–Cu2 pairs at 7.77 Å and all of the Cu1–Cu2 pairs at 8.40 Å)", "energy_meV_per_magnetic_atom": -0.5}, {"order": "spins opposed in none of the Cu1–Cu1 pairs at 4.56 Å, all at 7.77 Å, all of the Cu2–Cu2 pairs at 7.77 Å and half of the Cu1–Cu2 pairs at 8.40 Å", "energy_meV_per_magnetic_atom": -0.5}, {"order": "spins opposed in none of the Cu1–Cu1 pairs at 4.56 Å, all at 7.77 Å, all of the Cu2–Cu2 pairs at 7.77 Å and none of the Cu1–Cu2 pairs at 8.40 Å", "energy_meV_per_magnetic_atom": -0.4}, {"order": "spins opposed in all of the Cu1–Cu1 pairs at 4.56 Å, half at 7.77 Å, half of the Cu2–Cu2 pairs at 7.77 Å and all of the Cu1–Cu2 pairs at 8.40 Å", "energy_meV_per_magnetic_atom": -0.3}, {"order": "parallel spins", "energy_meV_per_magnetic_atom": 0}]}, "structure": {"cell": {"a": 16.795, "b": 4.558, "c": 14.849, "beta": 115.64}, "sites": [["Cu", "2a", 0, 0, 0], ["Cu", "2b", 0.5, 0, 0], ["Ga", "4e", 0.0802, 0.0848, 0.7288], ["Ga", "4e", 0.4177, 0.6082, 0.1513], ["Se", "4e", 0.1082, 0.6111, 0.9032], ["Se", "4e", 0.1814, 0.5683, 0.6612], ["Se", "4e", 0.318, 0.0972, 0.985], ["Se", "4e", 0.3931, 0.1361, 0.2987], ["O", "4e", 0.0112, 0.7587, 0.8984], ["O", "4e", 0.0423, 0.1047, 0.3013], ["O", "4e", 0.0945, 0.7067, 0.1441], ["O", "4e", 0.1269, 0.0956, 0.0482], ["O", "4e", 0.1449, 0.6257, 0.3513], ["O", "4e", 0.18, 0.1856, 0.2456], ["O", "4e", 0.3162, 0.6728, 0.5647], ["O", "4e", 0.3534, 0.0983, 0.7118], ["O", "4e", 0.3706, 0.567, 0.4229], ["O", "4e", 0.4076, 0.195, 0.5578], ["O", "4e", 0.4563, 0.5767, 0.7568], ["O", "4e", 0.4916, 0.2209, 0.887]], "relaxed_in": "r²SCAN+rVV10", "starting_structure": "a calculated one from the Materials Project"}, "ground_state": {"method": "r²SCAN+rVV10", "program": "dft", "energy_above_hull_meV_per_atom": 0}, "notes_on_the_results": {"notes": ["By their coarse meshes of k-points, the list's energies can be several meV off.", "The lowest orders that were compared lie within 1 meV per magnetic atom of each other, so in this method the crystal would order only below about 10 K, if at all, unless other pairs of spins couple more strongly.", "The magnetic order is undecided, since the lowest states are too close to rank with confidence. One of them has a net moment of 0.5 μB per formula unit, and the values are for another. Spins are parallel out to 4.56 Å, and opposed in all of the Cu1–Cu1 pairs at 7.77 Å and in all of the Cu2–Cu2 pairs at 7.77 Å. The spins form alternating (1 0 −1) layers, 6.6 Å apart.", "This is the lowest state found from 17 collinear starts. The list's distances and energies, per Cu, are from rougher runs with fewer k-points, on the structure relaxed from parallel spins. With the full k-points, and relaxed only where that promised a gain, this state lies 0.5 meV per Cu below parallel spins. Relaxing this order promised next to no gain, so its structure is the one to which the parallel start relaxed. The gap depends on the order: in r²SCAN+rVV10 and on the same k-points, another state, with a net moment of 0.5 μB per formula unit, has a gap that is 0.07 eV narrower. In the rougher runs, an opposed order at −0.5 meV per Cu has a gap in r²SCAN+rVV10 that is 0.15 eV wider than parallel spins'. The list leaves out further states, from −0.3 up."]}}